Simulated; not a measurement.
{"formula": "K4HfSe4", "space_group": "P4_2/nmc", "property": "orbital make-up of the electronic states", "method": {"name": "r²SCAN+rVV10, with Löwdin's projections of the states", "program": "our DFT code", "known_error": "In our tests on 61 crystals, our DFT code and VASP agreed within 0.05 eV on a centre and 1 point on a share nine times in ten, but another choice of orbitals often changes a share by 10 to 60% of itself, and typically moves a centre by 0.1 eV, or by 0.3 for an early metal's d and 0.7 for a metal's p."}, "notes": ["Our DFT code projects the states on free atoms' orbitals, made orthogonal by Löwdin's method, and our own script averages over energy, so counts and shares are approximate.", "A shell's centre is the mean energy of the middle 80% of its filled states, over all its element's atoms, and its marks are the means around their 10% and 90% points. Its count includes its share of the bonds, so a formally empty shell has one too.", "Energies are from the valence-band top, and states are counted down to −17 eV. A shell may have gaps between its marks, so its centre is a mean and needn't be a level. Weight in a distant band can pull a mark far out, and the centre too.", "The shares of the highest filled and the lowest empty state are means over any states that are degenerate with them. Those within 0.3 eV can differ, since a flatter band nearby can outweigh that state.", "These states are calculated without spin–orbit coupling, which would split Hf 5d and Se 4p.", "The remaining notes are on the crystal's structure and ground state.", "The gap in r²SCAN+rVV10 is typically 20 to 30% too narrow, by our tests."], "caution": "Some of these results are doubtful; see the notes after them.", "values": {"filled_shells": {"K 3p": {"electrons_per_atom": 6.0, "centre_eV": -13.16, "lower_mark_eV": -13.3, "upper_mark_eV": -13.1}, "Hf 5d": {"electrons_per_atom": 2.8, "centre_eV": null, "lower_mark_eV": null, "upper_mark_eV": -1.1}, "Se 4p": {"electrons_per_atom": 5.0, "centre_eV": -1.09, "lower_mark_eV": -2.0, "upper_mark_eV": -0.2}}, "shares_within_0.3_eV_of_the_valence_band_top_percent": {"Se 4p": 97, "the rest": 3}, "shares_within_0.3_eV_of_the_conduction_band_bottom_percent": {"Hf 5d": 25, "Se 4p": 4, "the rest": 71}, "shares_of_the_highest_filled_state_percent": {"Se 4p": 98, "the rest": 2}, "shares_of_the_lowest_empty_state_percent": {"Hf 5d": 3, "Se 4p": 1, "the rest": 97}}, "structure": {"origin_choice": 2, "cell": {"a": 9.177, "c": 7.269}, "sites": [["K", "8g", 0.25, 0.0269, 0.6037], ["Hf", "2a", 0.75, 0.25, 0.75], ["Se", "8g", 0.25, 0.5281, 0.0505]], "relaxed_in": "r²SCAN+rVV10", "starting_structure": "a calculated one from the Alexandria database"}, "ground_state": {"method": "r²SCAN+rVV10", "program": "our DFT code", "energy_above_hull_meV_per_atom": 6, "magnetic_order": "none"}, "notes_on_the_results": {"notes": ["Part of Hf 5d lies far down, among the s bands, which pull its lower mark down to −8.1 eV, and can pull its centre too, which comes out at −1.84 eV, so neither is given as a value.", "The highest energy at which K 3p holds most of the states is −13.05 eV, and the next band begins 1.30 eV above that.", "The rest of the states lies in shells that aren't named, such as most elements' outer s, or in no orbital, as between the atoms. At the conduction-band bottom it is so large that the named shells are a poor description. Most metals' empty p shells aren't projected on, so their neighbours' counts and shares take in part of that weight.", "The remaining notes are on the crystal's structure and ground state.", "The crystal lies 6 meV per atom above another structure of this formula, one built by analogy with a form of K₄SnSe₄, in space group Pnma."]}, "run_times": {"this_property": ["Our DFT code, r²SCAN+rVV10 single point with density of states (18 atoms, 36 k-points, 288-point k-mesh for the density of states): 81 s on 16 vCPUs (Intel Xeon)."]}}